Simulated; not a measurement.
{"material": "SrTiO₃/LaGaO₃ on LaGaO₃(001)", "family": "junctions of perovskite oxides", "design": {"substrate": "LaGaO3", "face": "001", "first": "SrTiO3", "second": "LaGaO3"}, "junction": "SrTiO₃/LaGaO₃ on LaGaO₃(001)", "structure": "perovskite", "substrate": "LaGaO₃", "face": "(001)", "method": {"program": "dft", "version": "0.2.0 for most permittivities and relaxations of superlattices", "settings": "PAW at 520 eV. Each layer is relaxed in r²SCAN as a strained bulk crystal. Its band edges are those of a dielectric-dependent hybrid, which is PBE0 with its share of exact exchange set once to the inverse of the layer's electronic permittivity in r²SCAN. r²SCAN adds the shifts from a finer k-mesh and from spin–orbit coupling. The potentials at the atoms of an r²SCAN superlattice line up the two layers, whose middles are held while the interfaces relax, and the barriers are the mean of its two interfaces'."}, "check_against_measurements": {"summary": "The barrier for holes was compared with five measured junctions (Schafranek et al., 2011; Treske et al., 2015; Baniecki et al., 2017; Kim et al., 2019; Hoffmann et al., 2026), which are too few for a verdict. Two of the five are photoemission values that their authors think 0.3 and 0.4 eV too small, and two more junctions were left out since laboratories disagree. Its mean error was 0.58 eV in a value, more than the measured values' mean size of 0.34 eV, and 0.43 eV in a change between two junctions, which beats predicting no change (0.73 eV) only through one of the five. Two barriers calculated as 1.1 eV were measured as 0.16 and 0.30 eV, and one calculated as −0.54 eV as 0.15 eV. HSE06, which hadn't been chosen beforehand, did better on the same five, with 0.37 eV in a value and 0.16 eV in a change. The barrier for electrons did worse than predicting no change, with a mean error of 1.2 eV on six junctions, whose values were derived from valence offsets and gaps, or from tunnelling fits that their authors call underestimates (Kim et al., 2017 and 2019; Cho et al., 2021). Alloys and the gaps are unchecked.", "properties": {"barrier for holes": {"bar": "missed, with too few cases, an error in a change of 0.43 eV, against a bar of 0.35 and 0.73 for predicting no change, and an error in a value of 0.58 eV, against a bar of 0.17", "least_change_taken_as_resolved": "0.75 eV"}}, "failed": {"barrier for electrons": "an error in a change of 0.83 eV, against a bar of 0.13 and 0.27 for predicting no change"}}, "warnings": "An alloy is one small ordered cell, the interfaces are undoped, and the atoms don't vibrate. Whether a layer could be grown, or would relax its strain, separate or take another structure, is untested. Each bulk layer keeps a centre of inversion, so a ferroelectric is calculated unpolarised. The superlattice's free planes can polarise. In five junctions with a titanate, barring their moves in the plane changed the r²SCAN line-up by up to 0.05 eV. Relaxed in the DFT code's r²SCAN, eleven alloys' lattice constants lay from 0.1% below to 0.8% above the interpolated ones, so an alloy's strains can be out by that much. Two B cations in equal amounts are in rock-salt order, whose gap may be far from a random alloy's. The layers share an AO plane at one interface and a BO₂ plane at the other, and the barriers are the mean of the two. Those planes leave no charge even where the cations' valences differ, so any electron gas is left out.", "definitions": "The barrier for electrons is the second layer's conduction edge less the first's, and that for holes is the first's valence edge less the second's. Of the four methods, the last is the result, and the only one that the check against measurements speaks of. The substrate only sets the lattice in the plane. Strain is positive under tension, against a lattice that in an alloy is interpolated linearly between calculated ones.", "barriers_from_the_first_layer_into_the_second_eV": {"r²SCAN": {"electrons": 2.02, "holes": 0.059}, "HSE06": {"electrons": 1.909, "holes": 0.124}, "dielectric-dependent hybrid": {"electrons": 2.009, "holes": 0.338}, "that hybrid with spin–orbit coupling": {"electrons": 2.022, "holes": 0.342}}, "calculated_alignment": "straddling (type I)", "layers": [{"material": "SrTiO₃", "is_an_ordered_model_of_an_alloy": false, "strains_along_the_cell_vectors_in_the_plane_percent": [-0.27, -0.27], "principal_strains_in_the_plane_percent": [-0.27, -0.27], "strain_along_the_growth_percent": 0.31, "mean_bonds_A": {"Ti–O": 1.955}, "mean_B_O_B_angles_degrees": {"in the plane": 171.8, "across the plane": 179.9}, "electronic_permittivity_r2scan": 5.64, "share_of_exact_exchange": 0.177, "orbitals_of_the_edges_r2scan": {"valence": {"O 2p": 0.994, "Ti 3d": 0.006}, "conduction": {"O 2p": 0.007, "Ti 3d": 0.993}}, "gap_eV": {"r²SCAN": 2.323, "HSE06": 3.401, "dielectric-dependent hybrid": 3.475, "that hybrid with spin–orbit coupling": 3.459}, "structure_before_relaxing_A": {"symbols": ["O", "O", "O", "O", "O", "O", "O", "O", "O", "O", "O", "O", "Ti", "Ti", "Ti", "Ti", "Sr", "Sr", "Sr", "Sr"], "cell": [[5.509, 0.0, 0.0], [0.0, 5.509, 0.0], [0.0, 0.0, 7.824755]], "positions": [[1.239525, 1.514975, -0.195622], [3.994025, 1.239525, 0.195622], [1.514975, 4.269475, -0.195622], [4.269475, 3.994025, 0.195622], [0.275446, 0.0, 1.956189], [2.479054, 2.7545, 1.956189], [1.514975, 1.239525, 4.108], [4.269475, 1.514975, 3.716756], [1.239525, 3.994025, 4.108], [3.994025, 4.269475, 3.716756], [-0.275446, 0.0, 5.868567], [3.029946, 2.7545, 5.868567], [0.0, 0.0, 0.0], [2.7545, 2.7545, 0.0], [0.0, 0.0, 3.912378], [2.7545, 2.7545, 3.912378], [2.7545, 0.0, 1.956189], [0.0, 2.7545, 1.956189], [2.7545, 0.0, 5.868567], [0.0, 2.7545, 5.868567]]}, "structure_after_relaxing_A": {"symbols": ["O", "O", "O", "O", "O", "O", "O", "O", "O", "O", "O", "O", "Ti", "Ti", "Ti", "Ti", "Sr", "Sr", "Sr", "Sr"], "cell": [[5.509, 0.0, 0.0], [0.0, 5.509, 0.0], [0.0, -0.00044, 7.836025]], "positions": [[1.278116, 1.475926, 7.834624], [4.032616, 1.278134, 0.0014], [1.476384, 4.230426, 7.834624], [4.230884, 4.032634, 0.0014], [0.002, -0.00011, 1.959006], [2.7525, 2.75439, 1.959006], [1.476384, 1.277914, 3.919413], [4.230884, 1.476146, 3.916612], [1.278116, 4.032414, 3.919413], [4.032616, 4.230646, 3.916612], [5.507, -0.00033, 5.877019], [2.7565, 2.75417, 5.877019], [0.0, 0.0, -0.0], [2.7545, 2.7545, -0.0], [0.0, -0.00022, 3.918012], [2.7545, 2.75428, 3.918012], [2.754383, -0.00011, 1.959006], [0.000117, 2.75439, 1.959006], [2.754617, -0.00033, 5.877019], [-0.000117, 2.75417, 5.877019]]}}, {"material": "LaGaO₃", "is_an_ordered_model_of_an_alloy": false, "strains_along_the_cell_vectors_in_the_plane_percent": [0.0, 0.0], "principal_strains_in_the_plane_percent": [0.0, 0.0], "strain_along_the_growth_percent": -0.03, "mean_bonds_A": {"Ga–O": 1.98}, "mean_B_O_B_angles_degrees": {"in the plane": 159.9, "across the plane": 157.8}, "electronic_permittivity_r2scan": 4.63, "share_of_exact_exchange": 0.216, "orbitals_of_the_edges_r2scan": {"valence": {"O 2p": 0.931, "La 5p": 0.015, "La 5d": 0.041, "La 4f": 0.008}, "conduction": {"O 2s": 0.252, "O 2p": 0.09, "Ga 4s": 0.513, "La 5s": 0.013, "La 6s": 0.073, "La 5d": 0.049, "La 4f": 0.009}}, "gap_eV": {"r²SCAN": 4.402, "HSE06": 5.435, "dielectric-dependent hybrid": 5.822, "that hybrid with spin–orbit coupling": 5.822}, "structure_before_relaxing_A": {"symbols": ["O", "O", "O", "O", "O", "O", "O", "O", "O", "O", "O", "O", "Ga", "Ga", "Ga", "Ga", "La", "La", "La", "La"], "cell": [[5.509, 0.0, 0.0], [0.0, 5.509, 0.0], [0.0, 0.0, 7.79]], "positions": [[1.239525, 1.514975, -0.194773], [3.994025, 1.239525, 0.194773], [1.514975, 4.269475, -0.194773], [4.269475, 3.994025, 0.194773], [0.275418, 0.0, 1.9475], [2.479082, 2.7545, 1.9475], [1.239525, 1.514975, 4.089773], [3.994025, 1.239525, 3.700227], [1.514975, 4.269475, 4.089773], [4.269475, 3.994025, 3.700227], [-0.275418, 0.0, 5.8425], [3.029918, 2.7545, 5.8425], [0.0, 0.0, 0.0], [2.7545, 2.7545, 0.0], [0.0, 0.0, 3.895], [2.7545, 2.7545, 3.895], [2.7545, 0.0, 1.9475], [0.0, 2.7545, 1.9475], [2.7545, 0.0, 5.8425], [0.0, 2.7545, 5.8425]]}, "structure_after_relaxing_A": {"symbols": ["O", "O", "O", "O", "O", "O", "O", "O", "O", "O", "O", "O", "Ga", "Ga", "Ga", "Ga", "La", "La", "La", "La"], "cell": [[5.509, 0.0, 0.0], [0.0, 5.509, 0.0], [0.0, 0.0, 7.788001]], "positions": [[1.243878, 1.513764, 7.500747], [3.998378, 1.240736, 0.287254], [1.510622, 4.268264, 7.500747], [4.265122, 3.995236, 0.287254], [0.379071, 0.049131, 1.947], [2.375429, 2.803631, 1.947], [1.243878, 1.513764, 4.181254], [3.998378, 1.240736, 3.606747], [1.510622, 4.268264, 4.181254], [4.265122, 3.995236, 3.606747], [5.129929, -0.049131, 5.841001], [3.133571, 2.705369, 5.841001], [0.0, 0.0, 0.0], [2.7545, 2.7545, 0.0], [0.0, 0.0, 3.894], [2.7545, 2.7545, 3.894], [2.785178, -0.117727, 1.947], [-0.030678, 2.636773, 1.947], [2.723822, 0.117727, 5.841001], [0.030678, 2.872227, 5.841001]]}}], "superlattice": {"thicknesses_A": {"LaGaO₃": 21.4, "SrTiO₃": 25.5}, "atoms_held": [1, 3, 6, 8, 11, 14, 17, 20, 23, 26, 29, 31, 34, 36, 39, 42, 45, 48, 51, 53, 56, 59, 63, 66, 70, 73, 76, 79, 82, 85, 89, 92, 95, 98, 102, 105, 108, 111, 115, 118], "structure_before_relaxing_A": {"symbols": ["O", "O", "O", "O", "O", "O", "O", "O", "O", "O", "O", "O", "O", "O", "O", "O", "O", "O", "O", "O", "O", "O", "O", "O", "O", "O", "O", "O", "O", "O", "O", "O", "O", "Ga", "Ga", "Ga", "Ga", "Ga", "Ga", "Ga", "Ga", "Ga", "Ga", "Ga", "La", "La", "La", "La", "La", "La", "La", "La", "La", "La", "La", "O", "O", "O", "O", "O", "O", "O", "O", "O", "O", "O", "O", "O", "O", "O", "O", "O", "O", "O", "O", "O", "O", "O", "O", "O", "O", "O", "O", "O", "O", "O", "O", "O", "O", "O", "O", "O", "O", "O", "Ti", "Ti", "Ti", "Ti", "Ti", "Ti", "Ti", "Ti", "Ti", "Ti", "Ti", "Ti", "Ti", "Sr", "Sr", "Sr", "Sr", "Sr", "Sr", "Sr", "Sr", "Sr", "Sr", "Sr", "Sr", "Sr"], "cell": [[5.509, 0.0, 0.0], [0.0, 5.509, 0.0], [0.0, -0.00143, 46.884084]], "positions": [[1.243878, 1.512334, 46.59683], [1.243878, 1.513764, 7.500747], [1.243878, 1.513764, 15.288748], [3.998378, 1.240736, 8.075255], [3.998378, 1.240736, 15.863256], [1.510622, 4.266834, 46.59683], [1.510622, 4.268264, 7.500747], [1.510622, 4.268264, 15.288748], [4.265122, 3.995236, 8.075255], [4.265122, 3.995236, 15.863256], [0.379071, 0.049131, 1.947], [0.379071, 0.049131, 9.735001], [0.379071, 0.049131, 17.523002], [2.375429, 2.803631, 1.947], [2.375429, 2.803631, 9.735001], [2.375429, 2.803631, 17.523002], [1.243878, 1.513764, 4.181254], [1.243878, 1.513764, 11.969255], [1.243878, 1.513764, 19.757256], [3.998378, 1.240736, 3.606747], [3.998378, 1.240736, 11.394748], [3.998378, 1.240736, 19.182749], [1.510622, 4.268264, 4.181254], [1.510622, 4.268264, 11.969255], [1.510622, 4.268264, 19.757256], [4.265122, 3.995236, 3.606747], [4.265122, 3.995236, 11.394748], [4.265122, 3.995236, 19.182749], [5.129929, 5.459869, 5.841001], [5.129929, 5.459869, 13.629002], [3.133571, 2.705369, 5.841001], [3.133571, 2.705369, 13.629002], [3.133571, 2.705369, 21.417003], [0.0, 0.0, 0.0], [0.0, 0.0, 7.788001], [0.0, 0.0, 15.576002], [2.7545, 2.7545, 7.788001], [2.7545, 2.7545, 15.576002], [0.0, 0.0, 3.894], [0.0, 0.0, 11.682001], [0.0, 0.0, 19.470002], [2.7545, 2.7545, 3.894], [2.7545, 2.7545, 11.682001], [2.7545, 2.7545, 19.470002], [2.785178, 5.391273, 1.947], [2.785178, 5.391273, 9.735001], [2.785178, 5.391273, 17.523002], [5.478322, 2.636773, 1.947], [5.478322, 2.636773, 9.735001], [5.478322, 2.636773, 17.523002], [2.723822, 0.117727, 5.841001], [2.723822, 0.117727, 13.629002], [0.030678, 2.872227, 5.841001], [0.030678, 2.872227, 13.629002], [0.030678, 2.872227, 21.417003], [1.278116, 1.476256, 23.374608], [1.278116, 1.475816, 31.210633], [1.278116, 1.475376, 39.046658], [4.032616, 1.278024, 23.377409], [4.032616, 1.277584, 31.213434], [4.032616, 1.277144, 39.049459], [4.032616, 1.278134, 0.0014], [1.476384, 4.230756, 23.374608], [1.476384, 4.230316, 31.210633], [1.476384, 4.229876, 39.046658], [4.230884, 4.032524, 23.377409], [4.230884, 4.032084, 31.213434], [4.230884, 4.031644, 39.049459], [4.230884, 4.032634, 0.0014], [0.002, -0.00022, 25.335015], [0.002, -0.00066, 33.17104], [0.002, -0.0011, 41.007065], [2.7525, 2.75428, 25.335015], [2.7525, 2.75384, 33.17104], [2.7525, 2.7534, 41.007065], [1.476384, 1.277804, 27.295422], [1.476384, 1.277364, 35.131447], [1.476384, 1.276924, 42.967472], [4.230884, 1.476036, 27.292621], [4.230884, 1.475596, 35.128646], [4.230884, 1.475156, 42.964671], [1.278116, 4.032304, 27.295422], [1.278116, 4.031864, 35.131447], [1.278116, 4.031424, 42.967472], [4.032616, 4.230536, 27.292621], [4.032616, 4.230096, 35.128646], [4.032616, 4.229656, 42.964671], [5.507, 0.0, 21.417003], [5.507, -0.00044, 29.253028], [5.507, -0.00088, 37.089053], [5.507, -0.00132, 44.925078], [2.7565, 2.75406, 29.253028], [2.7565, 2.75362, 37.089053], [2.7565, 2.75318, 44.925078], [0.0, -0.00011, 23.376009], [0.0, -0.00055, 31.212034], [0.0, -0.00099, 39.048059], [2.7545, 2.75439, 23.376009], [2.7545, 2.75395, 31.212034], [2.7545, 2.75351, 39.048059], [2.7545, 2.7545, 0.0], [0.0, -0.00033, 27.294021], [0.0, -0.00077, 35.130046], [0.0, -0.00121, 42.966071], [2.7545, 2.75417, 27.294021], [2.7545, 2.75373, 35.130046], [2.7545, 2.75329, 42.966071], [2.754383, -0.00022, 25.335015], [2.754383, -0.00066, 33.17104], [2.754383, -0.0011, 41.007065], [0.000117, 2.75428, 25.335015], [0.000117, 2.75384, 33.17104], [0.000117, 2.7534, 41.007065], [2.754617, 0.0, 21.417003], [2.754617, -0.00044, 29.253028], [2.754617, -0.00088, 37.089053], [2.754617, -0.00132, 44.925078], [5.508883, 2.75406, 29.253028], [5.508883, 2.75362, 37.089053], [5.508883, 2.75318, 44.925078]]}, "structure_after_relaxing_A": {"symbols": ["O", "O", "O", "O", "O", "O", "O", "O", "O", "O", "O", "O", "O", "O", "O", "O", "O", "O", "O", "O", "O", "O", "O", "O", "O", "O", "O", "O", "O", "O", "O", "O", "O", "Ga", "Ga", "Ga", "Ga", "Ga", "Ga", "Ga", "Ga", "Ga", "Ga", "Ga", "La", "La", "La", "La", "La", "La", "La", "La", "La", "La", "La", "O", "O", "O", "O", "O", "O", "O", "O", "O", "O", "O", "O", "O", "O", "O", "O", "O", "O", "O", "O", "O", "O", "O", "O", "O", "O", "O", "O", "O", "O", "O", "O", "O", "O", "O", "O", "O", "O", "O", "Ti", "Ti", "Ti", "Ti", "Ti", "Ti", "Ti", "Ti", "Ti", "Ti", "Ti", "Ti", "Ti", "Sr", "Sr", "Sr", "Sr", "Sr", "Sr", "Sr", "Sr", "Sr", "Sr", "Sr", "Sr", "Sr"], "cell": [[5.509, 0.0, 0.0], [0.0, 5.509, 0.0], [0.0, -0.00143, 46.884084]], "positions": [[1.492059, 1.260631, 46.76044], [1.243878, 1.513764, 7.500747], [1.231907, 1.525209, 15.289856], [3.998378, 1.240736, 8.075255], [3.984484, 1.22787, 15.862044], [1.299444, 3.999782, 46.757199], [1.510622, 4.268264, 7.500747], [1.51882, 4.278515, 15.296088], [4.265122, 3.995236, 8.075255], [4.271834, 3.988986, 15.865085], [0.326898, 0.008241, 1.954598], [0.379071, 0.049131, 9.735001], [0.3634, 0.051234, 17.517618], [2.44663, 2.759926, 1.951295], [2.375429, 2.803631, 9.735001], [2.395029, 2.792781, 17.515017], [1.20944, 1.554644, 4.145993], [1.243878, 1.513764, 11.969255], [1.221044, 1.51952, 19.71838], [3.961742, 1.21119, 3.624919], [3.998378, 1.240736, 11.394748], [4.016972, 1.265785, 19.222384], [1.546828, 4.305953, 4.146104], [1.510622, 4.268264, 11.969255], [1.446536, 4.209291, 19.700392], [4.298942, 3.963041, 3.625617], [4.265122, 3.995236, 11.394748], [4.241714, 4.005209, 19.233991], [5.139703, 5.459094, 5.838135], [5.129929, 5.459869, 13.629002], [3.125214, 2.704669, 5.842078], [3.133571, 2.705369, 13.629002], [3.041786, 2.740183, 21.450636], [0.005742, -0.033775, -0.016314], [0.0, -0.0, 7.788001], [-0.003892, 0.003316, 15.575799], [2.7545, 2.7545, 7.788001], [2.757529, 2.754839, 15.575918], [-0.011385, 0.012722, 3.889249], [0.0, 0.0, 11.682001], [0.008793, -0.000345, 19.462778], [2.765933, 2.766558, 3.90027], [2.7545, 2.7545, 11.682001], [2.732009, 2.744881, 19.463185], [2.755823, 5.460864, 1.930991], [2.785178, 5.391273, 9.735001], [2.782298, 5.396755, 17.539419], [5.503078, 2.709119, 1.933258], [5.478322, 2.636773, 9.735001], [5.486478, 2.648795, 17.532729], [2.724055, 0.128671, 5.838503], [2.723822, 0.117727, 13.629002], [0.031569, 2.884341, 5.839076], [0.030678, 2.872227, 13.629002], [0.014428, 2.864029, 21.344412], [1.237695, 1.497478, 23.196883], [1.278116, 1.475816, 31.210633], [1.283947, 1.466202, 39.01601], [4.011454, 1.251595, 23.515793], [4.032616, 1.277584, 31.213434], [4.038711, 1.282579, 39.083327], [4.205698, 1.436982, 0.237603], [1.464175, 4.205604, 23.218919], [1.476384, 4.230316, 31.210633], [1.471801, 4.21685, 39.015577], [4.250445, 3.99544, 23.514856], [4.230884, 4.032084, 31.213434], [4.218238, 4.033354, 39.083052], [4.054429, 4.168217, 0.238791], [0.1433, 0.007318, 25.331225], [0.002, -0.00066, 33.17104], [0.08799, -0.013651, 41.005225], [2.615166, 2.750526, 25.330407], [2.7525, 2.75384, 33.17104], [2.661473, 2.741602, 41.011322], [1.461073, 1.296988, 27.356539], [1.476384, 1.277364, 35.131447], [1.423625, 1.321987, 43.061683], [4.208344, 1.45282, 27.231738], [4.230884, 1.475596, 35.128646], [4.172571, 1.407948, 42.869138], [1.299733, 4.052256, 27.352975], [1.278116, 4.031864, 35.131447], [1.336305, 4.070532, 43.063303], [4.059295, 4.207464, 27.22491], [4.032616, 4.230096, 35.128646], [4.085603, 4.157221, 42.870446], [5.259376, -0.051552, 21.456185], [5.467635, 0.00137, 29.250251], [5.507, -0.00088, 37.089053], [5.330418, -0.010996, 44.913447], [2.798033, 2.759346, 29.250485], [2.7565, 2.75362, 37.089053], [2.939624, 2.741415, 44.934776], [-0.035476, 0.066262, 23.356906], [0.0, -0.00055, 31.212034], [0.009753, -0.009358, 39.068283], [2.775326, 2.815419, 23.362796], [2.7545, 2.75395, 31.212034], [2.745426, 2.745036, 39.037631], [2.719102, 2.717939, -0.048063], [0.00799, -0.010234, 27.287524], [0.0, -0.00077, 35.130046], [-0.017994, -0.049779, 43.009157], [2.742061, 2.742484, 27.29068], [2.7545, 2.75373, 35.130046], [2.761683, 2.705128, 42.938454], [2.749687, -0.00138, 25.361265], [2.754383, -0.00066, 33.17104], [2.752853, -0.021482, 41.006062], [0.004401, 2.756267, 25.358397], [0.000117, 2.75384, 33.17104], [-0.001574, 2.734161, 41.00632], [2.723516, 0.085312, 21.367163], [2.759614, -0.010104, 29.25661], [2.754617, -0.00088, 37.089053], [2.737856, -0.062299, 44.905864], [5.503472, 2.7453, 29.256156], [5.508883, 2.75362, 37.089053], [5.515194, 2.692565, 44.909577]]}}, "run_times": ["r²SCAN relaxation of a strained layer in the DFT code, 2 runs (20 atoms): 50 to 59 s each on 16 vCPUs (Intel Xeon).", "r²SCAN bands and permittivity of a strained layer in the DFT code (20 atoms): 255 s on 16 vCPUs (Intel Xeon).", "r²SCAN, HSE06, dielectric-dependent hybrid and spin–orbit levels of a strained layer in the DFT code, 2 runs (20 atoms): 123 to 278 s each on 16 vCPUs (AMD EPYC, Intel Xeon).", "r²SCAN relaxation of a strained layer in the DFT code, 2 runs (20 atoms): 37 s each on 16 vCPUs (AMD EPYC).", "r²SCAN bands and permittivity of a strained layer in the DFT code (20 atoms): 237 s on 16 vCPUs (AMD EPYC).", "r²SCAN relaxation of the superlattice (120 atoms): 304 s on 16 vCPUs (Intel Xeon)."]}